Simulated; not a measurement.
{"formula": "SrHfO3", "space_group": "I4/mcm", "property": "Seebeck coefficient against doping and temperature", "of": {"carriers": "electrons"}, "method": {"name": "Boltzmann equation at a constant relaxation time, on r²SCAN's bands with spin–orbit coupling", "program": "The DFT code and BoltzTraP2 26.3.1"}, "notes": ["BoltzTraP2 interpolated the bands from 125 k-points that symmetry leaves distinct, and misses further points near the edges by about 1 meV.", "Each mass is that of one parabolic band with as many electrons and the same conductivity or Seebeck coefficient.", "The values without an axis are for grains of all orientations side by side.", "While one sign of carrier conducts, the coefficient depends on how the relaxation time changes with energy, and not on its length. The second set of values has scattering in proportion to the density of states, which in doped crystals missed measurements by more, nearly always falling short, and sometimes had the wrong sign.", "Doping only moves the Fermi level in the static crystal's bands, which is crude at 10²¹ per cm³. Phonon drag and polarons are left out, and whether the crystal can be so doped or so heated isn't calculated.", "The remaining notes are on the crystal's structure and ground state.", "A real form can lie above another if it is made at high pressure or temperature. DFT can also misrank two forms, as r²SCAN puts rutile above anatase, and hcp Co above bcc.", "The gap in r²SCAN is typically 20 to 30% too narrow, by our tests.", "With spin–orbit coupling a gap in r²SCAN is usually too narrow, so it needn't be nearer the real one than the gap without."], "caution": "Some of these results are doubtful; see the notes after them.", "structure": {"cell": {"a": 5.742, "c": 8.295}, "sites": [["Sr", "4b", 0, 0.5, 0.25], ["Hf", "4c", 0, 0, 0], ["O", "4a", 0, 0, 0.25], ["O", "8h", 0.1958, 0.6958, 0]], "relaxed_in": "r²SCAN", "starting_structure": "a calculated one from the Materials Project"}, "values": {"net_doping_per_cm3": [1e+18, 1e+19, 1e+20, 1e+21], "seebeck_coefficient_microvolt_per_K": {"300 K": [-460, -268, -120, -44], "600 K": [-586, -390, -212, -86], "900 K": [-661, -464, -275, -122]}, "seebeck_coefficient_with_scattering_by_density_of_states_microvolt_per_K": {"300 K": [-390, -202, -60, -21], "600 K": [-496, -301, -130, -42], "900 K": [-566, -369, -186, -64]}, "seebeck_coefficient_by_axis_microvolt_per_K": {"a": {"300 K": [-455, -264, -119, -46], "600 K": [-585, -390, -214, -89], "900 K": [-665, -468, -280, -127]}, "c": {"300 K": [-465, -273, -121, -42], "600 K": [-586, -390, -210, -82], "900 K": [-657, -460, -270, -117]}}, "conductivity_over_relaxation_time_1e18_per_ohm_m_s": {"300 K": [0.04, 0.39, 3.7, 37], "600 K": [0.038, 0.38, 3.7, 36], "900 K": [0.037, 0.37, 3.7, 36]}, "conductivity_over_relaxation_time_by_axis_1e18_per_ohm_m_s": {"a": {"300 K": [0.03, 0.29, 2.7, 28], "600 K": [0.028, 0.28, 2.7, 28], "900 K": [0.027, 0.27, 2.7, 27]}, "c": {"300 K": [0.059, 0.59, 5.8, 54], "600 K": [0.058, 0.58, 5.7, 53], "900 K": [0.056, 0.56, 5.6, 52]}}, "fermi_level_above_the_conduction_band_bottom_eV": {"300 K": [-0.07, -0.01, 0.09, 0.32], "600 K": [-0.21, -0.08, 0.06, 0.31], "900 K": [-0.37, -0.19, 0.01, 0.29]}, "conductivity_mass_in_electron_masses": {"300 K": [0.71, 0.72, 0.76, 0.77], "600 K": [0.75, 0.75, 0.76, 0.78], "900 K": [0.76, 0.76, 0.77, 0.79]}, "seebeck_mass_in_electron_masses": {"300 K": [0.77, 0.79, 0.97, 1.5], "600 K": [1.0, 1.0, 1.1, 1.5], "900 K": [1.2, 1.2, 1.3, 1.5]}, "highest_power_factor_over_relaxation_time_1e10_W_per_m_K2_s": {"300 K": 7.6, "600 K": 26, "900 K": 53}, "doping_at_that_power_factor_per_cm3": {"300 K": 5e+20, "600 K": 1e+21, "900 K": 1e+21}, "seebeck_coefficient_at_that_power_factor_microvolt_per_K": {"300 K": -65, "600 K": -86, "900 K": -122}, "with_a_coefficient_of_at_least_100_microvolt_per_K": {"highest_power_factor_over_relaxation_time_1e10_W_per_m_K2_s": {"300 K": 6.2, "600 K": 26}, "doping_at_that_power_factor_per_cm3": {"300 K": 2e+20, "600 K": 7e+20}, "seebeck_coefficient_at_that_power_factor_microvolt_per_K": {"300 K": -101, "600 K": -101}}, "gap_of_these_bands_eV": 4.58}, "ground_state": {"method": "r²SCAN", "program": "dft", "energy_above_hull_meV_per_atom": 7, "magnetic_order": "none"}, "notes_on_the_results": {"notes": ["The bands have a gap of 4.58 eV, against a gap of 4.70 eV without spin–orbit coupling.", "Within 0.3 eV of their bottom, the conduction bands have minima at Γ (one valley) and at Γ (one valley, 0.13 eV higher).", "The highest power factor is sought among the dopings of 10¹⁷ to 10²¹ per cm³ that give the coefficient the carriers' own sign, and leave the Fermi level within 0.5 eV of the gap. At 600 and 900 K it is still rising at one of those limits. At 300 and 600 K its coefficient is under 100 μV/K in size, so the carriers' own conduction of heat would leave a poor thermoelectric.", "The remaining notes are on the crystal's structure and ground state.", "The crystal lies 7 meV per atom above another structure of this formula, one from the Materials Project in space group Pnma."], "on_the_method": {"known_error": "In our only tests with gaps over 1 eV in r²SCAN, on three oxides and TiCoSb, whose gaps reach 2.2 eV, it fell short of all 14 measured coefficients, typically by a third."}}, "run_times": {"this_property": ["r²SCAN+SOC single point with band energies, 2 runs (10 atoms, 75 k-points): 12 s (bands at 40 k-points) and 16 s (bands at 97 k-points) on 16 vCPUs (AMD EPYC).", "r²SCAN+SOC single point with band energies (10 atoms, 75 k-points, bands at 16 k-points): 14 s on 4 vCPUs (AMD EPYC).", "BoltzTraP2, band interpolation and Boltzmann transport (10 atoms, 12 bands, 125 irreducible k-points): 5 s on 4 vCPUs (AMD EPYC).", "BoltzTraP2, band interpolation and search for valleys (10 atoms, 12 bands, 125 irreducible k-points): 4 s on 4 vCPUs (AMD EPYC).", "Together these used 9.0 vCPU-minutes."]}}